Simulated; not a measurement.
{"formula": "Ta6Nb3Ru", "space_group": "P2_1/m", "property": "Mössbauer parameters", "of": {"nucleus": "99Ru"}, "method": {"name": "r²SCAN", "program": "dft", "known_error": "In our tests its isomer shifts missed 11 measured ones by 0.06 mm/s on average, of a range of 1.9."}, "notes": ["The parameters are for atoms at rest. Velocities are for the γ ray of 89.4 keV. The coupling is eQVzz, for the excited level's tabulated quadrupole moment Q of +231 mb (Stone, IAEA, INDC(NDS)-0833, 2021).", "The isomer shift is against Ru metal, from the density at the nucleus by a straight line that is fitted to the measured shifts of 11 sites. Four of those are complex ions, which we calculated in salts of our own choice. We haven't compared this nucleus's calculated couplings with measured ones.", "Spin–orbit coupling is left out, which can move the gradients at and beside Ta. In our tests it moved some heavy elements' by next to nothing, and Bi's in Bi₂Se₃ by over half."], "values": {"sites": {"Ru": {"isomer_shift_mm_per_s": 0.0, "quadrupole_coupling_mm_per_s": -0.27, "Vzz_1e21_V_per_m2": -3.54, "asymmetry": 0.32, "Vzz_axis": "at 54° to its shortest bond (to Ta)"}}}, "structure": {"cell": {"a": 8.026, "b": 4.63, "c": 9.774, "beta": 105.56}, "sites": [["Ta", "2e", 0.0501, 0.25, 0.3925], ["Ta", "2e", 0.1486, 0.25, 0.6994], ["Ta", "2e", 0.2413, 0.25, 0.0012], ["Ta", "2e", 0.4507, 0.25, 0.6012], ["Ta", "2e", 0.6543, 0.25, 0.195], ["Ta", "2e", 0.8547, 0.25, 0.808], ["Nb", "2e", 0.3512, 0.25, 0.2996], ["Nb", "2e", 0.546, 0.25, 0.8985], ["Nb", "2e", 0.7551, 0.25, 0.5023], ["Ru", "2e", 0.9508, 0.25, 0.0971]], "relaxed_in": "r²SCAN", "starting_structure": "a calculated one from the Alexandria database"}, "ground_state": {"method": "r²SCAN", "program": "dft", "energy_above_hull_meV_per_atom": 27, "magnetic_order": "none"}, "notes_on_the_results": {"notes": ["By Löwdin's projections, Ru's d orbitals hold 7.29 electrons, and dxy + dx²−y² − (dxz + dyz)/2 − dz² is −0.02, with z along the axis of Vzz. These counts move charge from anions to cations, so they compare only between sites with like neighbours, and to about 0.03 electron. A positive imbalance makes Vzz more positive, but uneven p orbitals, which aren't counted, often outweigh it."]}, "run_times": {"this_property": ["r²SCAN single point with electric field gradients, 2 runs (20 atoms): 26 s (270 k-points) and 40 s (540 k-points) on 16 vCPUs (Intel Xeon).", "r²SCAN single point (20 atoms, 270 k-points): 16 s on 16 vCPUs (AMD EPYC).", "Together these used 22 vCPU-minutes."]}}